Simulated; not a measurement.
{"material": "amorphous Mg₀.₈Ga₀.₂O₁.₁ on monolayer WSe₂", "family": "amorphous insulators on monolayer channels", "design": {"channel": "WSe2", "host": "Mg", "guest": "Ga", "share": 0.2, "nitrogen": 0}, "what": "one cell of amorphous Mg₀.₈Ga₀.₂O₁.₁", "formula": "Ga12Mg48O66", "method": "Quenched from the melt with the learned potential PET-MAD, which also gave the vibrations, and relaxed with its cell in r²SCAN (our DFT code). The gap with vibrations is from one snapshot, so its difference from the gap at rest is noisy. A gap is at Γ. It passes over one filled level for every 20 anions, and up to as many empty ones that are spread over fewer than ten atoms. The optical permittivity is from r²SCAN in VASP.", "check_against_measurements": {"summary": "This method failed its check, against 20 barriers for holes by photoemission on MoS₂ and WS₂ of one or more layers. A change of insulator was 1.31 eV off (root mean square), where 0.5 was allowed and predicting no change gives 1.28. The values were 1.0 eV off, and the worst, one each of TiO₂ and ZnO, 2.5 eV. Three changes of channel on silica were 0.95 eV off, against 0.57. Six conduction edges by internal photoemission were from 0.4 eV too low to 1.4 eV too high. These figures are from before hydrogen was tethered to the anions in the melt. The channel's gap, which the barrier for electrons subtracts, is unchecked, as are the density, the permittivity and the bonds.", "properties": {}}, "caveats": ["By our own rule, a cell is partly crystallised if its cations' strongest Bragg peak is over half a perfect crystal's. Glassy ones have 0.15 to 0.4 of it, and some lie between.", "The hybrid's gaps of these glasses can miss those of real films by about 2 eV either way. Silica's is 9.9 eV against a measured 8.9 (Afanas'ev and Stesmans, 2000)."], "quench_ps": 14.7, "partly_crystallised": false, "density_g_cm3": 3.354, "optical_permittivity_zz": 2.969, "gap_ev": {"r2scan": 3.034, "hse06": 4.042, "dielectric_dependent_pbe0": 5.594, "dielectric_dependent_pbe0_with_vibrations": 5.211}, "cations": {"Ga": {"anions_around": 4.083, "median_bond_angstrom": 1.846}, "Mg": {"anions_around": 4.438, "median_bond_angstrom": 2.019}}, "largest_force_left_ev_angstrom": 0.057, "structure_from_learned_potential": {"lattice_angstrom": [[11.516, 0.0, 0.0], [0.0, 11.516, 0.0], [0.0, 0.0, 11.516]], "sites_fractional": [["O", 0.1433, 0.071, 0.3464], ["Mg", 0.1088, 0.4875, 0.4067], ["O", 0.3203, 0.6492, 0.7348], ["Mg", 0.7546, 0.2225, 0.1948], ["O", 0.0906, 0.069, 0.7927], ["O", 0.5142, 0.6468, 0.9322], ["O", 0.1685, 0.8155, 0.4777], ["O", 0.6551, 0.3151, 0.5829], ["Ga", 0.8072, 0.5797, 0.7667], ["Mg", 0.8818, 0.591, 0.5096], ["O", 0.1817, 0.5294, 0.8686], ["O", 0.7939, 0.0517, 0.1603], ["O", 0.5552, 0.0489, 0.6439], ["O", 0.9901, 0.3662, 0.9819], ["Mg", 0.2132, 0.7331, 0.3363], ["O", 0.4982, 0.7733, 0.6063], ["Mg", 0.0646, 0.9406, 0.4142], ["O", 0.2568, 0.0169, 0.0312], ["Ga", 0.5896, 0.5064, 0.9029], ["Mg", 0.4721, 0.619, 0.6687], ["Ga", 0.8806, 0.0348, 0.0333], ["Mg", 0.6911, 0.9571, 0.7045], ["Mg", 0.3848, 0.8925, 0.0278], ["Mg", 0.8375, 0.6869, 0.0498], ["Mg", 0.4867, 0.6159, 0.1099], ["Ga", 0.8785, 0.8952, 0.5545], ["O", 0.7088, 0.3677, 0.3203], ["Mg", 0.0992, 0.1962, 0.459], ["Mg", 0.9454, 0.0782, 0.7037], ["Mg", 0.817, 0.3186, 0.6241], ["O", 0.7066, 0.7957, 0.0213], ["O", 0.1915, 0.3371, 0.4049], ["O", 0.5528, 0.4429, 0.0419], ["O", 0.7368, 0.6482, 0.436], ["Mg", 0.4825, 0.8159, 0.3197], ["O", 0.3729, 0.7035, 0.3831], ["O", 0.1746, 0.3428, 0.1369], ["O", 0.0478, 0.6691, 0.0596], ["O", 0.75, 0.474, 0.8806], ["Mg", 0.6242, 0.0274, 0.9338], ["Mg", 0.556, 0.4041, 0.2135], ["O", 0.6533, 0.8689, 0.2874], ["O", 0.3951, 0.4257, 0.2711], ["O", 0.5305, 0.9955, 0.0716], ["Mg", 0.605, 0.2576, 0.4212], ["Mg", 0.0308, 0.2246, 0.8722], ["Mg", 0.2528, 0.2181, 0.7287], ["Mg", 0.2579, 0.4824, 0.1967], ["O", 0.8863, 0.7362, 0.21], ["Mg", 0.9817, 0.588, 0.2129], ["O", 0.0136, 0.0054, 0.5654], ["O", 0.6841, 0.6727, 0.7278], ["O", 0.8873, 0.6726, 0.8733], ["Mg", 0.2161, 0.013, 0.2067], ["O", 0.5211, 0.4813, 0.7639], ["Mg", 0.7736, 0.0039, 0.3171], ["O", 0.5996, 0.1887, 0.8599], ["O", 0.5778, 0.907, 0.8263], ["Mg", 0.3411, 0.609, 0.9081], ["Mg", 0.3108, 0.3156, 0.5329], ["O", 0.0167, 0.1338, 0.0287], ["Mg", 0.0301, 0.405, 0.6186], ["Mg", 0.3484, 0.8129, 0.5194], ["Mg", 0.9346, 0.8347, 0.8277], ["O", 0.9348, 0.5095, 0.3662], ["O", 0.7123, 0.8961, 0.5427], ["Mg", 0.1087, 0.0041, 0.9489], ["O", 0.7877, 0.0528, 0.9076], ["Ga", 0.3092, 0.1482, 0.9494], ["O", 0.4321, 0.941, 0.4318], ["O", 0.6816, 0.1137, 0.394], ["O", 0.8938, 0.2341, 0.757], ["O", 0.8967, 0.9087, 0.3872], ["O", 0.9181, 0.7415, 0.5763], ["O", 0.9516, 0.2929, 0.5135], ["Mg", 0.6283, 0.756, 0.8728], ["O", 0.1495, 0.5884, 0.275], ["O", 0.2923, 0.8906, 0.678], ["O", 0.4295, 0.2366, 0.4317], ["Mg", 0.7352, 0.5389, 0.2975], ["Ga", 0.5268, 0.3892, 0.633], ["Mg", 0.5874, 0.0027, 0.4795], ["O", 0.8337, 0.5291, 0.1252], ["Ga", 0.4962, 0.1596, 0.7407], ["O", 0.1009, 0.5563, 0.5677], ["O", 0.2354, 0.1398, 0.5677], ["O", 0.3651, 0.0895, 0.8086], ["O", 0.4153, 0.2813, 0.6795], ["Mg", 0.3183, 0.2789, 0.2983], ["Mg", 0.8788, 0.3482, 0.3674], ["Ga", 0.6162, 0.8609, 0.1322], ["O", 0.1728, 0.8413, 0.2014], ["Mg", 0.0817, 0.7236, 0.5938], ["Ga", 0.2457, 0.7836, 0.7847], ["Ga", 0.8359, 0.4177, 0.0145], ["Mg", 0.1687, 0.0048, 0.647], ["O", 0.5742, 0.575, 0.2532], ["O", 0.9211, 0.2671, 0.2293], ["O", 0.4663, 0.7918, 0.1457], ["Mg", 0.794, 0.7777, 0.342], ["Ga", 0.4734, 0.1252, 0.1571], ["Mg", 0.4497, 0.5512, 0.3777], ["O", 0.7559, 0.2815, 0.0247], ["Mg", 0.4586, 0.9161, 0.7049], ["O", 0.8721, 0.4856, 0.6532], ["O", 0.3497, 0.1086, 0.2501], ["Mg", 0.34, 0.0847, 0.4295], ["Mg", 0.1719, 0.401, 0.9727], ["O", 0.5839, 0.2327, 0.1819], ["Ga", 0.0318, 0.2717, 0.1223], ["Mg", 0.2175, 0.5175, 0.6996], ["O", 0.318, 0.5791, 0.0746], ["O", 0.2834, 0.7824, 0.941], ["Mg", 0.0126, 0.8201, 0.1398], ["Mg", 0.2105, 0.7078, 0.0896], ["O", 0.2017, 0.2536, 0.8935], ["O", 0.8565, 0.9356, 0.718], ["Mg", 0.5745, 0.2797, 0.0093], ["Mg", 0.054, 0.6342, 0.8956], ["Mg", 0.6628, 0.7353, 0.5662], ["O", 0.4437, 0.4938, 0.5427], ["O", 0.4182, 0.2164, 0.0339], ["O", 0.1851, 0.3575, 0.6622], ["Mg", 0.768, 0.2149, 0.8688], ["O", 0.0878, 0.7633, 0.7711], ["O", 0.9751, 0.9046, 0.9925]]}, "structure_after_r2scan": {"lattice_angstrom": [[11.14, 0.319, 0.041], [0.319, 11.867, -0.086], [0.041, -0.086, 11.465]], "sites_fractional": [["O", 0.1472, 0.0635, 0.3586], ["Mg", 0.1185, 0.4872, 0.3996], ["O", 0.3198, 0.6508, 0.7409], ["Mg", 0.7556, 0.2237, 0.1985], ["O", 0.0756, 0.0425, 0.8098], ["O", 0.5254, 0.6475, 0.9356], ["O", 0.1693, 0.8103, 0.48], ["O", 0.6531, 0.3139, 0.5916], ["Ga", 0.8063, 0.5739, 0.7652], ["Mg", 0.884, 0.5864, 0.5039], ["O", 0.1864, 0.5199, 0.8691], ["O", 0.7995, 0.0567, 0.1612], ["O", 0.5551, 0.0408, 0.6458], ["O", 0.9873, 0.3484, 0.9781], ["Mg", 0.2181, 0.7343, 0.3343], ["O", 0.5018, 0.793, 0.625], ["Mg", 0.0661, 0.9394, 0.4228], ["O", 0.2745, 0.0186, 0.0317], ["Ga", 0.5921, 0.5022, 0.9082], ["Mg", 0.4858, 0.6348, 0.6855], ["Ga", 0.9004, 0.0401, 0.0402], ["Mg", 0.6544, 0.9055, 0.6877], ["Mg", 0.409, 0.9002, 0.0015], ["Mg", 0.8447, 0.6819, 0.0522], ["Mg", 0.4895, 0.6373, 0.1094], ["Ga", 0.872, 0.8886, 0.5561], ["O", 0.7077, 0.3703, 0.319], ["Mg", 0.0914, 0.1982, 0.4533], ["Mg", 0.9119, 0.0525, 0.7373], ["Mg", 0.8219, 0.3134, 0.6283], ["O", 0.7225, 0.8057, 0.0141], ["O", 0.186, 0.3305, 0.4043], ["O", 0.5392, 0.4375, 0.0374], ["O", 0.7324, 0.6415, 0.4285], ["Mg", 0.4823, 0.8303, 0.311], ["O", 0.3871, 0.7159, 0.3811], ["O", 0.1746, 0.3584, 0.1314], ["O", 0.0458, 0.6742, 0.0591], ["O", 0.7531, 0.466, 0.875], ["Mg", 0.6433, 0.0249, 0.9233], ["Mg", 0.5566, 0.4104, 0.2104], ["O", 0.6556, 0.8787, 0.2843], ["O", 0.3935, 0.4357, 0.2809], ["O", 0.5476, 0.007, 0.068], ["Mg", 0.6043, 0.2594, 0.4229], ["Mg", 0.0299, 0.1982, 0.8772], ["Mg", 0.2587, 0.2251, 0.7274], ["Mg", 0.2663, 0.495, 0.1813], ["O", 0.8779, 0.7246, 0.2175], ["Mg", 0.9894, 0.5864, 0.2117], ["O", 0.9925, 0.9935, 0.5814], ["O", 0.6742, 0.666, 0.7233], ["O", 0.8804, 0.6645, 0.8734], ["Mg", 0.2129, 0.0163, 0.2037], ["O", 0.4973, 0.4832, 0.7803], ["Mg", 0.7777, 0.0044, 0.3153], ["O", 0.6036, 0.1854, 0.8601], ["O", 0.5534, 0.903, 0.8454], ["Mg", 0.3518, 0.581, 0.9019], ["Mg", 0.3028, 0.3009, 0.5325], ["O", 0.0392, 0.1264, 0.0448], ["Mg", 0.0361, 0.4063, 0.6082], ["Mg", 0.3518, 0.823, 0.5212], ["Mg", 0.9227, 0.8284, 0.8431], ["O", 0.9393, 0.5044, 0.3594], ["O", 0.706, 0.8792, 0.5222], ["Mg", 0.1336, 0.9642, 0.9501], ["O", 0.8143, 0.0626, 0.9059], ["Ga", 0.3085, 0.1435, 0.9467], ["O", 0.4274, 0.9469, 0.4294], ["O", 0.6846, 0.1144, 0.3996], ["O", 0.894, 0.2236, 0.7568], ["O", 0.9034, 0.9048, 0.3804], ["O", 0.9129, 0.7365, 0.5592], ["O", 0.9514, 0.296, 0.5116], ["Mg", 0.6329, 0.7548, 0.8777], ["O", 0.156, 0.5925, 0.2779], ["O", 0.2757, 0.8939, 0.68], ["O", 0.4273, 0.2307, 0.4314], ["Mg", 0.7427, 0.5409, 0.2876], ["Ga", 0.5233, 0.4012, 0.6399], ["Mg", 0.5838, 0.0084, 0.4756], ["O", 0.8385, 0.5266, 0.1199], ["Ga", 0.5087, 0.1653, 0.7327], ["O", 0.1038, 0.5552, 0.5621], ["O", 0.2234, 0.1428, 0.5751], ["O", 0.3707, 0.0953, 0.7996], ["O", 0.4198, 0.2856, 0.6756], ["Mg", 0.3246, 0.2885, 0.2964], ["Mg", 0.8811, 0.352, 0.3661], ["Ga", 0.6287, 0.874, 0.1281], ["O", 0.1678, 0.8471, 0.2047], ["Mg", 0.0801, 0.7196, 0.5895], ["Ga", 0.2375, 0.7839, 0.7812], ["Ga", 0.8352, 0.4128, 0.0148], ["Mg", 0.1511, 0.0142, 0.6552], ["O", 0.5768, 0.576, 0.2417], ["O", 0.9283, 0.2627, 0.2329], ["O", 0.4751, 0.8075, 0.1348], ["Mg", 0.7916, 0.7794, 0.3547], ["Ga", 0.4728, 0.1287, 0.1538], ["Mg", 0.4617, 0.5622, 0.3787], ["O", 0.7517, 0.2855, 0.0294], ["Mg", 0.4307, 0.9449, 0.7221], ["O", 0.8734, 0.4836, 0.6489], ["O", 0.3423, 0.1182, 0.2454], ["Mg", 0.3267, 0.0866, 0.4209], ["Mg", 0.1603, 0.3894, 0.96], ["O", 0.5766, 0.2377, 0.1863], ["Ga", 0.0409, 0.2703, 0.1236], ["Mg", 0.2225, 0.5196, 0.6959], ["O", 0.3229, 0.6022, 0.0707], ["O", 0.2614, 0.8185, 0.9362], ["Mg", 0.9987, 0.8213, 0.1596], ["Mg", 0.2103, 0.7307, 0.0776], ["O", 0.1956, 0.2444, 0.8855], ["O", 0.8245, 0.91, 0.7267], ["Mg", 0.5673, 0.2778, 0.0104], ["Mg", 0.0563, 0.6319, 0.8948], ["Mg", 0.6547, 0.7236, 0.5538], ["O", 0.4744, 0.5218, 0.5491], ["O", 0.4115, 0.2182, 0.031], ["O", 0.1937, 0.3647, 0.6618], ["Mg", 0.77, 0.221, 0.8728], ["O", 0.0777, 0.752, 0.7701], ["O", 0.9807, 0.8997, 0.0049]]}, "run_times": ["r²SCAN and HSE06 on the channel in our DFT code, 2 runs (3 to 12 atoms): 24 to 45 s each on 16 vCPUs (AMD EPYC, Intel Xeon).", "melt, quench and vibrations of the glass with PET-MAD, 6 runs (126 atoms): 2,726 to 3,379 s each on 4 vCPUs (AMD EPYC).", "r²SCAN relaxation of the glass in our DFT code, 6 runs (126 atoms): 96 to 227 s each on 16 vCPUs (AMD EPYC).", "levels of the glass in our DFT code, once with HSE06 and twice with dielectric-dependent PBE0, 6 runs (126 atoms): 321 to 551 s each on 16 vCPUs (AMD EPYC).", "melt and quench of the film with PET-MAD, 16 runs (159 atoms): 1,903 to 3,832 s each on 4 vCPUs (AMD EPYC).", "relaxation of the sheet on the film with PET-MAD and D3, 16 runs (195 atoms): 452 to 760 s each on 4 vCPUs (AMD EPYC).", "r²SCAN+rVV10 relaxation of the stack in our DFT code, 16 runs (195 atoms): 82 to 324 s each on 16 vCPUs (AMD EPYC, Intel Xeon)."]}